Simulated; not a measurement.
{"formula": "Ba3Pt4In4", "space_group": "Immm", "property": "optical response and colour of a metal", "method": {"name": "r²SCAN", "program": "dft", "known_error": "In our tests on 21 metals, its reflectance near 633 nm missed the measured one by 4 percentage points in the median, but by 19 to 28 in copper, TiN and AuAl₂, and in an earlier test by 38 in VN."}, "notes": ["The spectrum is that of independent particles, without local fields or spin–orbit coupling. The free electrons' damping isn't calculated, but taken as 0.1 eV. The transitions between bands are smeared by 0.1 eV, and their lifetimes, which would smooth peaks and dips, are left out.", "A reflectance is a flat surface's at normal incidence, and the colour is that of its mirror reflection in daylight. They and ε are means over polarisations. The film is free-standing and has that mean ε, and the sunlight is AM1.5G. The sphere is far smaller than the wavelength, and a value for a range is a mean over photon energy. The dip is the lowest clear local minimum from 390 to 750 nm, and its place is only rough.", "The lowest plasmon is taken as the first energy at which ε₁ rises through zero with an ε₂ under 2, or under 5 if that zero is sharp. The strongest peak of energy loss can lie far higher. Over 8 eV ε₁ often grazes zero, so the plasmon can be many eV wide, and another zero could have counted. Its energy hasn't been tested against measurement."], "structure": {"cell": {"a": 4.406, "b": 8.269, "c": 15.303}, "sites": [["Ba", "2a", 0, 0, 0], ["Ba", "4j", 0.5, 0, 0.3872], ["Pt", "4h", 0, 0.227, 0.5], ["Pt", "4i", 0, 0, 0.2234], ["In", "8l", 0, 0.3058, 0.3226]], "relaxed_in": "r²SCAN", "starting_structure": "a calculated one from the Open Quantum Materials Database"}, "values": {"unscreened_plasma_energy_of_free_electrons_eV": 3.3, "least_unscreened_plasma_energy_over_polarisations_eV": 2.71, "polarisation_of_plasmon_and_onset": "along a", "lowest_plasmon_eV": 11.68, "interband_onset_eV": null, "reflectance_percent": {"450 nm": 45, "550 nm": 46, "633 nm": 47, "650 nm": 47}, "permittivity_at_633_nm": {"ε1": 2.0, "ε2": 15}, "dip_in_reflectance": {"wavelength_nm": 500, "reflectance_percent": 40}, "interband_ε2": {"0.5 eV": 48, "0.75 eV": 28, "1 eV": 26, "1.25 eV": 21, "1.5 eV": 16, "2 eV": 15, "3 eV": 16, "5 eV": 4.8}, "colour_CIELAB": {"L*": 73, "a*": 4, "b*": 1, "C*": 4}, "sunlight_absorbed_by_an_opaque_piece_percent": 48, "daylight_through_a_10_nm_film_percent": 32, "width_of_hyperbolic_range_eV": 0.0, "absorption_of_a_small_sphere_in_water_um2_per_um3": {"400 to 700 nm": 15, "700 to 1350 nm": 7.2}, "mean_interband_ε2_from_800_to_2500_nm": 26}, "ground_state": {"method": "r²SCAN", "program": "dft", "energy_above_hull_meV_per_atom": 0, "magnetic_order": "none"}, "notes_on_the_results": {"notes": ["The free electrons' plasma energy is 3.30 eV (3.9 along a, 2.7 along b and 3.2 along c). The plasmon is given for light polarised along a, where the crystal conducts best. That polarisation's ε₁ first rises through zero at 1.48 eV, but with an ε₂ of 13 that is too damped to count as a plasmon. The lowest zero that is sharp, or has little loss, is the plasmon at 11.68 eV.", "Up to 8 eV, the mean ε₂ of the transitions between bands has a local peak of 16 at 3.0 eV. For light polarised along a, the ε₂ of the transitions between bands is already over 1 at 0.3 eV, the lowest energy that is looked at, so no onset is given. A clear window, in which it stays under 1 just above the plasmon, is looked for only where the plasmon lies under 5 eV.", "At 633 nm, by axis, ε is 7.2 + 13i along a, 0.05 + 16i along b and −1.2 + 15i along c. Depending on the polarisation, it reflects 41% along a, 50% along b and 51% along c, a contrast of 10 points.", "The absorption of a small sphere of it in water has no strong, clear peak between 0.5 and 5 eV, but rises to 96 μm² per μm³ by 5 eV. The sphere's plasmon needs ε₁ near −3.5 and a small ε₂.", "From 0.85 eV to 2.32 eV, ε₁ is negative for one polarisation and positive for another, and that is the widest of several such stretches. But to count as hyperbolic it has to be larger in size than ε₂ in both, and no such range is 0.05 eV wide. Within that stretch it comes nearest at 1.51 eV, where ε is 0.52 + 13i along a, 3.9 + 19i along b and −3.9 + 18i along c."]}, "run_times": {"this_property": ["r²SCAN single point with independent-particle optics (11 atoms, 240 k-points, 60-point k-mesh for the optics, 192 bands, k·p interpolation between the k-points): 2.4 min on 4 vCPUs (AMD EPYC)."]}}